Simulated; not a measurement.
{"formula": "Rb2K2BeP2", "space_group": "R-3m", "property": "band gap", "method": {"name": "HSE06, without phonons or spin–orbit coupling, but for the values that name the coupling", "program": "dft", "known_error": "In our tests on 150 semiconductors to which it gave 1 to 4 eV, HSE06 missed the measured gap by 0.3 eV on average, and was up to about 1 eV too narrow in ionic ones."}, "notes": ["Coordinates of k are in the reciprocal axes of the conventional cell."], "structure": {"cell": {"a": 5.596, "c": 26.03}, "sites": [["Rb", "6c", 0, 0, 0.208], ["K", "6c", 0, 0, 0.3735], ["Be", "3a", 0, 0, 0], ["P", "6c", 0, 0, 0.0762]], "relaxed_in": "r²SCAN+rVV10", "starting_structure": "a calculated one, made by putting other elements into a structure from the Materials Project or the Crystallography Open Database and relaxing it with the learned potential PET-OMat"}, "values": {"band_gap_eV": 1.69, "gap_type": "indirect", "valence_top_at": "zone-boundary point k = (0.5, 0, 0.5)", "conduction_bottom_at": "Γ", "least_direct_gap_eV": 1.79, "least_direct_gap_at": "Γ", "band_gap_with_spin_orbit_eV": 1.69}, "ground_state": {"method": "r²SCAN+rVV10", "program": "dft", "energy_above_hull_meV_per_atom": 1, "band_gap_eV": 1.31, "magnetic_order": "none"}, "notes_on_the_results": {"notes": ["Spin–orbit coupling doesn't change the gap in r²SCAN on this structure, and so is taken not to change HSE06's."]}, "run_times": {"this_property": ["HSE06 single point with band energies (7 atoms, 64 k-points, bands at 2 k-points): 13 s on 16 vCPUs (AMD EPYC).", "r²SCAN single point, 2 runs (7 atoms): 7 s (49 k-points) and 10 s (196 k-points) on 4 vCPUs (AMD EPYC).", "r²SCAN single point with band energies, 2 runs (7 atoms, 49 k-points): 5 s (bands at 8 k-points) and 7 s (bands at 36 k-points) on 4 vCPUs (Intel Xeon).", "r²SCAN+SOC single point with band energies (7 atoms, 49 k-points, with a search for the band edges over many further k-points): 7 s on 16 vCPUs (AMD EPYC).", "Together these used 7.3 vCPU-minutes.", "Of these, the runs added for a study of the band edges with spin–orbit coupling (methods run: r²SCAN, r²SCAN+SOC) used 3.8 vCPU-minutes.", "A calculation may also rest on runs that weren't added for it."]}}